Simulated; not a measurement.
{"formula": "Si2SeS3", "space_group": "Cm", "property": "point defect", "of": {"defect": "S vacancy", "site": ["S", "2a", 0.8865, 0, 0.1012]}, "method": {"name": "HSE06 supercell at one k-point, with the atoms held where r²SCAN+rVV10 left them after a search in PBEsol, and corrected for its size", "program": "VASP 6.6.1, with our DFT code for the band gap and the permittivities, and pydefect 0.10.1 for the correction", "known_error": "Seven anion vacancies' levels were 0.5 eV from measured ones on average."}, "notes": ["Charges from +2 to −2 were calculated, in a supercell of 48 atoms whose images lie 11.2 Å apart. There, at one mean-value k-point, away from Γ, VASP relaxed 15 defect structures with PBEsol, and then, with r²SCAN+rVV10, the best at each charge that the defect held. A relaxation stops, often at its first step in the second functional, once it is predicted to gain under 4 meV more in the first or 8 meV in the second, and that gain is counted. One that runs out of steps may have up to 50 meV left. The size correction (after Kumagai and Oba) uses a static permittivity of 3.7 to 8.0 by axis. Of three sites it is on the one that is lowest at a charge of +2, by 0.05 and 0.26 eV in PBEsol. Its other charges were started only there, and on another site its levels may differ.", "The remaining notes are on the crystal's structure and ground state.", "The gap in r²SCAN+rVV10 is typically 20 to 30% too narrow, by our tests."], "caution": "Some of these results are doubtful; see the notes after them.", "values": {"host_band_gap_eV": 3.49, "stable_charges": [0, -1], "transition_levels": [{"charges": "0/-1", "above_valence_band_eV": 3.33, "below_conduction_band_eV": 0.16}]}, "structure": {"cell": {"a": 11.173, "b": 5.597, "c": 5.618, "beta": 119.97}, "sites": [["Si", "4b", 0, 0.2472, 0], ["Se", "2a", 0.3722, 0, 0.6461], ["S", "2a", 0.1181, 0, 0.9115], ["S", "2a", 0.6164, 0, 0.3186], ["S", "2a", 0.8865, 0, 0.1012]], "relaxed_in": "r²SCAN+rVV10", "starting_structure": "a calculated one from the Open Quantum Materials Database"}, "ground_state": {"method": "r²SCAN+rVV10", "program": "our DFT code", "energy_above_hull_meV_per_atom": 13, "magnetic_order": "none"}, "notes_on_the_results": {"notes": ["VASP then ran HSE06 on four of the defect's structures and on the perfect cell, with the atoms held. Those are the states that were stable in r²SCAN or might become so, and the hybrid hasn't tested any other charge. The valence-band top is the perfect cell's highest level, moved by r²SCAN's step from its k-point to the true top, and the gap of 3.5 eV is HSE06's by our DFT code.", "As the Fermi level rises through the gap, the defect's charge goes from 0 to −1. (0/−1) lies 3.33 eV above the valence-band top and 0.16 eV below the conduction-band bottom. No positive state was found to be stable in the gap (though the crossing (+2/0) lies only 0.16 eV inside the valence band).", "Counting from the valence-band top, the study from r²SCAN+rVV10's energies, in the same gap, has (0/−1) at 3.19 eV.", "At a charge of 0, its 2 nearest Si (at first 2.14 Å away) move by under 0.05 Å on average. At a charge of −1, with one unpaired electron and 68% of the atoms' spin on two Si and one Se, its 2 nearest Si (at first 2.14 Å away) move about 0.2 Å inwards.", "HSE06 often makes so wide a gap too narrow, by a few tenths of an eV or, in the widest, by over 2 eV, so levels may lie further from one edge or both than is given, and one just inside the true gap may be missed."]}, "run_times": {"this_property": ["Our DFT code, r²SCAN single point, 2 runs (6 atoms): 8 s (4×4×4 k-mesh) and 14 s (245 k-points) on 4 vCPUs (AMD EPYC).", "Our DFT code, r²SCAN single point with band energies, 4 runs (6 atoms): from 8 s (4×4×4 k-mesh, bands at 10 k-points) to 18 s (4×4×4 k-mesh, bands at 132 k-points) on 4 vCPUs (AMD EPYC), summing to 46 s.", "Our DFT code, HSE06 single point with band energies (6 atoms, 4×4×4 k-mesh, bands at 2 k-points): 34 s on 16 vCPUs (AMD EPYC).", "Our DFT code, r²SCAN DFPT Γ-point phonons, permittivity and Born charges with their ground state (6 atoms, 4×4×4 k-mesh, further k-points of its own for the field's response): 16 s on 16 vCPUs (AMD EPYC).", "pydefect, finite-size charge corrections, 18 runs: 2 to 3 s each on 4 vCPUs (Intel Xeon), summing to 37 s.", "Its runs, timed or not, include those on the perfect crystal, and the semilocal search for the defect's structures."]}}